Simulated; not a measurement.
{"formula": "InGa3O6", "space_group": "Cm", "property": "dielectric response", "method": {"name": "r²SCAN perturbation theory, at 0 K", "program": "dft", "known_error": "In our tests against measurements, in r²SCAN, electronic permittivities of main-group and closed-shell compounds were typically 4% too high (65 crystals), and static ones under 20 were 4% off (85, mostly measured at room temperature)."}, "notes": ["The indices and the reflectance, at normal incidence, hold well below the gap and above the vibrations, and the polarisability is by Clausius and Mossotti's relation. A single permittivity is a mean over directions, and the single index and the reflectance follow from the mean electronic permittivity. The principal indices are listed lowest first, and the birefringence is their spread.", "Tensors have x along a and y in the plane of a and b, and a Born tensor is that of the atom at its site's listed position, with a row for each direction of the field. An element's sites are numbered in the structure's order.", "The listed frequencies are harmonic, at Γ and transverse, with each degenerate set given once. Stability away from Γ wasn't calculated.", "The static permittivity is for a cell that keeps its shape, so it leaves out any part from a piezoelectric strain.", "The remaining notes are on the crystal's structure and ground state.", "The gap of an oxide of Zn, Cd, In or tetravalent Sn in r²SCAN is often half the real one."], "caution": "The crystal's structure or ground state is in some doubt; see the notes after the results.", "values": {"static_permittivity": 13.9, "electronic_permittivity": 3.88, "ionic_permittivity": 9.99, "refractive_index": 1.97, "principal_refractive_indices": [1.939, 1.978, 1.994], "birefringence": 0.055, "reflectance_below_the_gap": 0.107, "electronic_polarisability_Å3_per_formula_unit": 13.7, "static_permittivity_tensor": [[17.4, 0, -3.3], [0, 12.5, 0], [-3.3, 0, 11.7]], "electronic_permittivity_tensor": [[3.88, 0, 0.11], [0, 3.91, 0], [0.11, 0, 3.85]], "born_charges_e": [{"site": "In", "mean": 3.35, "tensor": [[3.24, 0, -0.21], [0, 3.42, 0], [0.1, 0, 3.39]]}, {"site": "Ga1", "mean": 2.94, "tensor": [[2.87, 0, 0.14], [0, 3.01, 0], [0, 0, 2.93]]}, {"site": "Ga2", "mean": 3.22, "tensor": [[3.11, 0, 0.32], [0, 3.56, 0], [0.24, 0, 2.99]]}, {"site": "Ga3", "mean": 2.9, "tensor": [[3.05, 0, 0.35], [0, 2.91, 0], [0.19, 0, 2.75]]}, {"site": "O1", "mean": -2.03, "tensor": [[-1.91, 0, -0.26], [0, -2.03, 0], [-0.31, 0, -2.16]]}, {"site": "O2", "mean": -2.15, "tensor": [[-2.0, 0, 0.16], [0, -2.26, 0], [0.17, 0, -2.19]]}, {"site": "O3", "mean": -2.05, "tensor": [[-2.4, 0, -0.38], [0, -2.38, 0], [-0.24, 0, -1.36]]}, {"site": "O4", "mean": -2.0, "tensor": [[-2.34, 0, -0.56], [0, -1.97, 0], [-0.74, 0, -1.67]]}, {"site": "O5", "mean": -2.09, "tensor": [[-1.95, 0, 0.18], [0, -1.97, 0], [0.28, 0, -2.35]]}, {"site": "O6", "mean": -2.09, "tensor": [[-1.66, 0, 0.26], [0, -2.28, 0], [0.31, 0, -2.32]]}], "infrared_active_frequencies_cm-1": [94, 102, 125, 137, 146, 146, 202, 220, 235, 246, 267, 309, 332, 349, 375, 397, 429, 469, 496, 525, 565, 619, 644, 685, 690, 711, 769], "permittivity_that_each_adds": [2.7, 0.2, 0.48, 0.16, 0.0, 0.67, 1.07, 0.06, 0.2, 0.99, 0.08, 0.16, 0.41, 0.13, 0.4, 0.61, 0.04, 0.39, 0.33, 0.44, 0.05, 0.07, 0.0, 0.08, 0.17, 0.04, 0.04], "other_optical_frequencies_cm-1": [], "highest_polar_longitudinal_frequency_cm-1": 811}, "structure": {"cell": {"a": 11.506, "b": 3.174, "c": 6.763, "beta": 109.02}, "sites": [["In", "2a", 0, 0, 0], ["Ga", "2a", 0.2506, 0, 0.656], ["Ga", "2a", 0.4943, 0, 0.5226], ["Ga", "2a", 0.7876, 0, 0.2452], ["O", "2a", 0.3602, 0, 0.9164], ["O", "2a", 0.3065, 0, 0.4133], ["O", "2a", 0.6669, 0, 0.5822], ["O", "2a", 0.6329, 0, 0.074], ["O", "2a", 0.9572, 0, 0.291], ["O", "2a", 0.9924, 0, 0.6826]], "relaxed_in": "r²SCAN", "starting_structure": "a calculated one from the Alexandria database"}, "ground_state": {"method": "r²SCAN", "program": "dft", "energy_above_hull_meV_per_atom": 96, "magnetic_order": "none"}, "notes_on_the_results": {"notes": ["Of the 9.99 that the ions add to the mean permittivity, 2.70 comes from the vibration at 94 cm⁻¹ (kinetic energy 50% Ga and 44% O), 1.07 from that at 202 cm⁻¹ (51% O, 38% Ga and 11% In) and 0.99 from that at 246 cm⁻¹ (82% O and 17% Ga). The polar vibrations' mean frequency, weighted by what each adds and taken over inverse squares, is 147 cm⁻¹.", "The lowest optical vibration's kinetic energy is 50% Ga and 44% O, and the highest one's 91% O.", "The remaining notes are on the crystal's structure and ground state.", "The crystal's relaxation moved far from the starting structure."]}, "run_times": {"this_property": ["r²SCAN DFPT Γ-point phonons, permittivity and Born charges with their ground state (10 atoms, 135 k-points, 135-point k-mesh for the density and further k-points of its own for the field's response): 41 s on 16 vCPUs (AMD EPYC)."]}}